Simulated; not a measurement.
{"what": "the Si 2p and O 1s XPS lines at a defect", "defect": "a vacancy of O", "place": "1.7 Å into the amorphous SiO₂ from interface 3, the second interface of SiO₂ with Hf₀.₅Zr₀.₅O₂", "stack": "Hf₀.₅Zr₀.₅O₂/SiO₂ on Si(001)", "series": ["XPS lines: the O vacancy in a stack of Hf₀.₅Zr₀.₅O₂/SiO₂ on Si(001), by its depth at interface 3, the second interface of SiO₂ with Hf₀.₅Zr₀.₅O₂"], "model": "The clean cell has 289 atoms and is 10.9 × 10.9 Å in the plane. It repeats 16 Å of Si, 6 Å of amorphous SiO₂, 10 Å of amorphous Hf₀.₅Zr₀.₅O₂ and 6 Å of amorphous SiO₂, with no vacuum. The cell is a periodic stack of 16 Å of Si(001), at its own r²SCAN lattice in the plane, and 10 Å of amorphous Hf₀.₅Zr₀.₅O₂, of about 7.5 g/cm³, with 6 Å of amorphous SiO₂ between them on each side. The channel's two faces have 24 Si–O and 4 Si–H bonds, and 2 Si–Si between their own atoms. The film has just enough oxygen to close every shell. The learned potentials NEP89 and PET-MAD melted the film and cooled it over about 160 ps, with restraints that kept the faces' chosen bonds, the layers and a small dipole, and kept it from crystallising. It was chosen from several such quenches for a clean gap and a weak field in the channel, in r²SCAN, as HfO₂/SiO₂ on Si(001), whose elements were then changed. r²SCAN made and undid 12 defects in it, to let it settle, and relaxed its atoms and its period. A real interface has many local structures, and this is only one model.", "method": "XPS binding energies by ΔSCF in VASP 6.6.1, with plane waves to 420 eV and PAW potentials, in the screened hybrid HSE06, the meta-GGA r²SCAN and the GGA PBEsol, each self-consistent. A binding energy is the total energy with one core electron taken from one atom, less the ground state's, with the atoms held. The valence electrons relax about the hole. The hole is spherical and has no spin, and the other core electrons are frozen, so there are no multiplets, spin–orbit splittings, satellites or widths. The structures were relaxed beforehand in our DFT code's HSE06. The runs have the one k-point (¼, ¼, ¼). The electron leaves the cell, and the hole's periodic images are removed by this study's own solution of Komsa and Pasquarello's model, with the layers' calculated optical permittivities. That leaves a lone hole at its nearest interface, with the thick layer on each side going on for ever, and with any layer of under 8.5 Å between them as it is. No layer has free carriers. The defect has the lowest form that a search found near its site, from starts that were built by rule or proposed by learned potentials. It's named as it was built, and its bonds show what it became. Only a few of the added and near atoms have a hole. Most near ones were picked for a bond to an added atom or for the largest change of their potential in our DFT code, so they aren't typical. Each charge has the spin that a search for lower electronic states found in our DFT code, and keeps it with the hole. Of the charges that stayed at the defect, those given are up to three that HSE06 has lowest as the Fermi level crosses the gap of Si, with the one at its top, and the neutral one of a bare O vacancy. None under −4 was tried, and those over +4 only for some impurities and added protons. The defect's own images are removed by that model too, with static permittivities, and its cell is lined up with the clean stack at the far atoms. The PAW files are H, Hf_sv_GW, O, Si_GW and Zr_sv. VASP's warning from BRMIX comes once, as a charged cell's run starts from neutral atoms' densities, and is harmless there. Where mixing didn't settle, a run went on by direct minimisation, and any error from FEXCP is that first try's.", "known_errors": "Against measurements, this study's HSE06 values (r²SCAN's at metals) were off on average by 0.32 eV (28.4%) in 55 shifts of atoms at interfaces or defects (with the right sign in 50 of the 51 of 0.3 eV or more), 0.33 eV (12.1%) in 16 shifts between layers (with the right sign in 16 of the 16 of 0.3 eV or more) and 0.42 eV (42% of a typical shift of 1 eV) in 38 lines counted from another element's or from a metal's Fermi level. Our marks are 25% with nine right signs in ten for each of the first two groups, and 0.5 eV for the third. By those, the first misses. Without GeO₂'s values, whose miss led us to change Ge's PAW file, the first group was 0.29 eV (26.6%) off, and the first misses. 49 more measured values have no calculated one. A measured peak's assignment to a bonding is itself often inferred, and some were measured on another shell, as Ga's and Ge's 3d. Of the shifts in the first two groups, Si's 36 were 0.20 eV (10.8%) off; O's 12 were 0.50 eV (32.1%) off. As a test of the frozen core, HSE06's shifts between gas molecules were set against all-electron ΔSCF in PySCF: Si 2p was, on average over 5 shifts, 0.26 eV (12%) too large; O 1s was, on average over 15 shifts, 0.02 eV (1%) off. In r²SCAN, a cell of twice the area moved six shifts in three clean stacks by up to 0.04 eV (4% of a shift of 1 eV), and a 4 × 4 mesh of k-points by up to 0.01. A shift between two layers includes this model's interface dipole. Its error can only be judged from the band offsets, which have the functional's own error too. In our DFT code's HSE06 its barrier for holes from Si into amorphous SiO₂, as a mean over its interfaces, is 0.60 eV (13%) under the median of 4 laboratories' measurements. Over this study's defects the size checks average 0.02, 0.03 and 0.07 eV at charges 0, ±1 and ±2 (about 9, 3 and 6% of the initial-state changes), though far-reaching forms have none. At ±3 and ±4, where few have one, the correction for the defect's images averages 0.4 eV (25%). No higher charge has one, so those are the least sure. ", "notes": ["The Fermi levels given are this cell's. With the changes of HSE06's energies in a cell of twice the area, another charge is the lowest over 7% of the gap, and charge +2 is never the lowest.", "A hole and its periodic images can pull an empty level under the filled ones, and the lowest state then has electrons in that level, which sudden photoemission need not put there. Where that happened or was likely, or the run didn't settle, the value is instead that of the state which direct minimisation reaches from the ground state's orbitals, with no empty bands, of which VASP warns. That is so in HSE06, r²SCAN and PBEsol for O270 in the clean stack, and in r²SCAN and PBEsol for O196 in the clean stack, O142 in the clean stack, Si228 in charge 0 and Si181 in charge 0, and in r²SCAN for Si228 in charge +2.", "No value is given where the hole pulls an empty level under the filled ones, and draws electrons into it, which sudden photoemission need not do. That is so in PBEsol for Si228 in charge +2, and in r²SCAN and PBEsol for Si181 in charge +2."], "conventions": "A shift is positive where the binding energy is higher, and counts from a layer's mean line in the clean stack: Si 2p from that of the Si and O 1s from that of the amorphous SiO₂ between interfaces 1 and 2. A mean line is that of the layer's regular inner atoms, with their mean initial state and the mean screening of up to three of them. A shift's initial-state part is that of the core's Kohn–Sham level in the ground state, and its final-state part is the rest, which comes from how the hole is screened. Each binding energy is calculated as a difference from the same line in a gas, and put on an absolute scale by the measured Si 2p at 107.3 eV in SiH₄ (as given in Ozaki, arXiv:1607.05544, 2016) and O 1s at 539.9 eV in H₂O (as given in Huang, J. Chem. Theory Comput., 20, 7990, 2024). A shift uses no measured value. The valence edge of Si is its bulk's, at the layer's middle in the clean stack, in each functional's own bands, and a crystal's includes spin–orbit coupling. Its distance from this cell's last filled level is our DFT code's, with r²SCAN's for PBEsol. A measurement from the Fermi level is higher by that level's height over the edge. An IAO charge is an atom's charge in our DFT code's intrinsic atomic orbitals, in HSE06, without the hole. Atoms keep their numbers in the clean stack. A depth counts from the plane that divides two layers, which an interface's own atoms can lie on either side of. Interface 1 is the upper (001) face of Si under SiO₂. Interface 2 is the first interface of SiO₂ with Hf₀.₅Zr₀.₅O₂. Interface 3 is the second interface of SiO₂ with Hf₀.₅Zr₀.₅O₂. Interface 4 is the lower (001) face of Si under SiO₂. Added atoms follow the last. A change is an atom's binding energy with the defect, less its own in the clean stack. Places in Å count from the defect's centre, with z across the layers. In the model of the images the defect is three Gaussian charges of either sign, at that centre and 4 Å above and below it, which add up to its own and are fitted to the far atoms' levels. A size check is what a cell of twice the area, relaxed again, would add to a line's initial-state part, going by the potential at that atom in our DFT code's HSE06. The values don't include it.", "mean_lines_of_the_clean_stack": [{"line": "Si 2p", "layer": "Si", "inner_atoms": 64, "of_which_a_hole_counts_in_the_mean": 1, "shift_eV": "the zero", "Si 2p binding energy from the valence edge of Si, eV": {"HSE06": 99.13, "r²SCAN": 99.28, "PBEsol": 99.59}, "standard_deviation_of_their_initial_state_shifts_in_PBEsol_eV": 0.07, "slope_of_the_layer's_initial_state_shifts_along_z_in_PBEsol_eV_per_nm": 0.03, "part of the line that is screening by the other layers, in the continuum model, eV": 0.02}, {"line": "Si 2p", "layer": "amorphous SiO₂ between interfaces 1 and 2", "inner_atoms": 9, "of_which_a_hole_counts_in_the_mean": 3, "shift_eV": {"HSE06": 3.72, "r²SCAN": 3.81, "PBEsol": 3.43}, "Si 2p binding energy from the valence edge of Si, eV": {"HSE06": 102.85, "r²SCAN": 103.09, "PBEsol": 103.02}, "standard_deviation_of_their_initial_state_shifts_in_PBEsol_eV": 0.22, "slope_of_the_layer's_initial_state_shifts_along_z_in_PBEsol_eV_per_nm": -0.39, "part of the line that is screening by the other layers, in the continuum model, eV": -0.54}, {"line": "O 1s", "layer": "amorphous SiO₂ between interfaces 1 and 2", "inner_atoms": 14, "of_which_a_hole_counts_in_the_mean": 3, "shift_eV": "the zero", "O 1s binding energy from the valence edge of Si, eV": {"HSE06": 531.98, "r²SCAN": 532.29, "PBEsol": 532.45}, "standard_deviation_of_their_initial_state_shifts_in_PBEsol_eV": 0.16, "slope_of_the_layer's_initial_state_shifts_along_z_in_PBEsol_eV_per_nm": -0.39, "part of the line that is screening by the other layers, in the continuum model, eV": -0.53}, {"line": "O 1s", "layer": "amorphous Hf₀.₅Zr₀.₅O₂", "inner_atoms": 27, "of_which_a_hole_counts_in_the_mean": 3, "shift_eV": {"HSE06": -1.46, "r²SCAN": -1.52, "PBEsol": -1.44}, "O 1s binding energy from the valence edge of Si, eV": {"HSE06": 530.52, "r²SCAN": 530.77, "PBEsol": 531.01}, "standard_deviation_of_their_initial_state_shifts_in_PBEsol_eV": 0.22, "slope_of_the_layer's_initial_state_shifts_along_z_in_PBEsol_eV_per_nm": 0.14, "part of the line that is screening by the other layers, in the continuum model, eV": 0.01}, {"line": "Si 2p", "layer": "amorphous SiO₂ between interfaces 3 and 4", "inner_atoms": 8, "of_which_a_hole_counts_in_the_mean": 3, "shift_eV": {"HSE06": 3.92, "r²SCAN": 4.01, "PBEsol": 3.6}, "Si 2p binding energy from the valence edge of Si, eV": {"HSE06": 103.05, "r²SCAN": 103.29, "PBEsol": 103.19}, "standard_deviation_of_their_initial_state_shifts_in_PBEsol_eV": 0.53, "slope_of_the_layer's_initial_state_shifts_along_z_in_PBEsol_eV_per_nm": -0.11, "part of the line that is screening by the other layers, in the continuum model, eV": -0.56}, {"line": "O 1s", "layer": "amorphous SiO₂ between interfaces 3 and 4", "inner_atoms": 16, "of_which_a_hole_counts_in_the_mean": 3, "shift_eV": {"HSE06": 0.0, "r²SCAN": -0.01, "PBEsol": -0.03}, "O 1s binding energy from the valence edge of Si, eV": {"HSE06": 531.97, "r²SCAN": 532.28, "PBEsol": 532.43}, "standard_deviation_of_their_initial_state_shifts_in_PBEsol_eV": 0.32, "slope_of_the_layer's_initial_state_shifts_along_z_in_PBEsol_eV_per_nm": -0.11, "part of the line that is screening by the other layers, in the continuum model, eV": -0.56}], "the_same_atoms_in_the_clean_stack": [{"atom": "Si228", "place": "2.5 Å into the amorphous SiO₂ from interface 4", "bonds_angstrom": {"O112": 1.631, "O152": 1.642, "O209": 1.644, "O194": 1.645}, "iao_charge": 1.82, "Si 2p shift, eV": {"HSE06": 4.34, "r²SCAN": 4.42, "PBEsol": 3.99}, "parts_of_PBEsol's_shift_eV": {"initial_state": 2.1, "final_state": 1.89}}, {"atom": "Si181", "place": "0.3 Å into the amorphous SiO₂ from interface 3", "bonds_angstrom": {"O235": 1.603, "O267": 1.628, "O159": 1.63, "O209": 1.63}, "iao_charge": 1.77, "Si 2p shift, eV": {"HSE06": 3.81, "r²SCAN": 3.87, "PBEsol": 3.47}, "parts_of_PBEsol's_shift_eV": {"initial_state": 1.61, "final_state": 1.86}}, {"atom": "O109", "place": "0.2 Å into the Si from interface 4", "bonds_angstrom": {"Si1": 1.628, "Si2": 1.633}, "bond_angles_degrees": [165], "iao_charge": -0.92, "O 1s shift, eV": {"HSE06": -0.99, "r²SCAN": -0.97, "PBEsol": -0.95}, "parts_of_PBEsol's_shift_eV": {"initial_state": 0.07, "final_state": -1.02}}], "with_the_defect": [{"charge": "+2", "net_spin_moment_mu_B": 0, "Fermi levels at which our DFT code's HSE06 has it lowest of the charges that stayed at the defect, in eV over the valence edge of Si where that layer comes nearest, in a gap of 1.13 eV": [0.0, 0.07], "place": "1.7 Å into the amorphous SiO₂ from interface 3", "new_bonds_angstrom": {"O109–Si228": 1.75, "Si181–O188": 1.71}, "broken_bonds_angstrom": {"Zr174–O279": 2.88}, "atoms_with_a_hole": [{"atom": "Si228", "which": "2.5 Å from the defect's centre", "place": "1.7 Å into the amorphous SiO₂ from interface 4", "bonds_angstrom": {"O194": 1.621, "O152": 1.624, "O112": 1.627, "O109": 1.751}, "iao_charge": 1.81, "Si 2p shift, eV": {"HSE06": 5.27, "r²SCAN": 5.3}, "change_eV": {"HSE06": 0.93, "r²SCAN": 0.87}, "size_check_eV": 0.02}, {"atom": "Si181", "which": "2.6 Å from the defect's centre", "place": "0.5 Å into the amorphous Hf₀.₅Zr₀.₅O₂ from interface 3", "bonds_angstrom": {"O235": 1.575, "O159": 1.587, "O267": 1.599, "O188": 1.709}, "iao_charge": 1.75, "Si 2p shift, eV": {"HSE06": 4.37}, "change_eV": {"HSE06": 0.56}, "size_check_eV": 0.02}, {"atom": "O109", "which": "4.3 Å from the defect's centre", "place": "0.1 Å into the amorphous SiO₂ from interface 4", "bonds_angstrom": {"Si228": 1.751, "Si1": 1.782, "Si2": 1.857}, "bond_angles_degrees": [89, 132, 134], "iao_charge": -0.84, "O 1s shift, eV": {"HSE06": 1.34, "r²SCAN": 1.27, "PBEsol": 1.07}, "parts_of_PBEsol's_shift_eV": {"initial_state": 2.28, "final_state": -1.21}, "change_eV": {"HSE06": 2.33, "r²SCAN": 2.23, "PBEsol": 2.02}, "parts_of_PBEsol's_change_eV": {"initial_state": 2.21, "final_state": -0.19}, "size_check_eV": 0.01}], "near_atoms_angstrom": {"O152": [0.63, -1.53, 1.69], "Si228": [-0.59, -0.68, 2.35], "O194": [-1.98, -0.62, 1.51], "O235": [-1.82, 0.12, -1.83], "Si181": [-0.93, -1.15, -2.13], "O267": [-1.21, -2.25, -1.0], "O280": [1.59, 1.51, -1.7], "O145": [-0.68, 2.59, -0.8], "Si198": [0.97, 2.6, -0.73], "O159": [0.53, -1.0, -2.75], "O112": [0.07, 0.65, 3.02], "O210": [2.38, -1.58, -1.2], "O223": [1.79, 2.53, 0.67], "Si185": [2.26, -1.95, 1.75], "Zr250": [2.49, -0.11, -2.48], "O157": [-3.03, 1.9, 0.6], "O161": [3.3, -0.74, 1.43], "O109": [-1.17, -1.11, 3.94]}, "PBEsol's initial-state changes of the near atoms' lines, with no hole, eV": {"O152 1s": 1.09, "Si228 2p": 1.01, "O194 1s": 1.01, "O235 1s": 0.62, "Si181 2p": 0.52, "O267 1s": 0.69, "O280 1s": 0.41, "O145 1s": 0.41, "Si198 2p": 0.33, "O159 1s": 0.53, "O112 1s": 0.66, "O210 1s": 0.28, "O223 1s": 0.38, "Si185 2p": 0.71, "Zr250 3d": 0.24, "O157 1s": 0.4, "O161 1s": 0.47}}, {"charge": "0", "net_spin_moment_mu_B": 0, "Fermi levels at which our DFT code's HSE06 has it lowest of the charges that stayed at the defect, in eV over the valence edge of Si where that layer comes nearest, in a gap of 1.13 eV": [0.07, 1.13], "place": "1.7 Å into the amorphous SiO₂ from interface 3", "new_bonds_angstrom": {"Si181–Si228": 2.49}, "atoms_with_a_hole": [{"atom": "Si228", "which": "1.4 Å from the defect's centre", "place": "2.8 Å into the amorphous SiO₂ from interface 4", "bonds_angstrom": {"O152": 1.652, "O194": 1.658, "O112": 1.66, "Si181": 2.489}, "iao_charge": 1.4, "Si 2p shift, eV": {"HSE06": 3.68, "r²SCAN": 3.69, "PBEsol": 3.33}, "parts_of_PBEsol's_shift_eV": {"initial_state": 2.03, "final_state": 1.3}, "change_eV": {"HSE06": -0.67, "r²SCAN": -0.73, "PBEsol": -0.66}, "parts_of_PBEsol's_change_eV": {"initial_state": -0.06, "final_state": -0.6}, "size_check_eV": 0.01}, {"atom": "Si181", "which": "1.5 Å from the defect's centre", "place": "0.5 Å into the amorphous SiO₂ from interface 3", "bonds_angstrom": {"O235": 1.623, "O267": 1.655, "O159": 1.663, "Si228": 2.489}, "iao_charge": 1.31, "Si 2p shift, eV": {"HSE06": 3.04, "r²SCAN": 3.05, "PBEsol": 2.74}, "parts_of_PBEsol's_shift_eV": {"initial_state": 1.48, "final_state": 1.26}, "change_eV": {"HSE06": -0.77, "r²SCAN": -0.82, "PBEsol": -0.73}, "parts_of_PBEsol's_change_eV": {"initial_state": -0.14, "final_state": -0.59}, "size_check_eV": -0.01}, {"atom": "O109", "which": "4.5 Å from the defect's centre", "place": "0.1 Å into the Si from interface 4", "bonds_angstrom": {"Si1": 1.627, "Si2": 1.63}, "bond_angles_degrees": [167], "iao_charge": -0.92, "O 1s shift, eV": {"HSE06": -1.02, "r²SCAN": -0.99, "PBEsol": -0.98}, "parts_of_PBEsol's_shift_eV": {"initial_state": 0.04, "final_state": -1.02}, "change_eV": {"HSE06": -0.03, "r²SCAN": -0.03, "PBEsol": -0.03}, "parts_of_PBEsol's_change_eV": {"initial_state": -0.02, "final_state": -0.01}, "size_check_eV": 0.0}], "near_atoms_angstrom": {"Si228": [-0.35, -0.55, 1.29], "Si181": [-0.59, -0.75, -1.18], "O152": [0.79, -1.73, 1.48], "O235": [-1.93, 0.03, -1.67], "O194": [-1.99, -0.8, 1.39], "O112": [-0.02, 0.43, 2.59], "O159": [0.4, -0.81, -2.51], "O267": [-1.19, -2.28, -1.0], "O280": [1.64, 1.56, -1.67], "O145": [-0.67, 2.62, -0.82], "Si198": [0.97, 2.64, -0.71], "O210": [2.39, -1.63, -1.19], "O223": [1.76, 2.54, 0.71], "Zr250": [2.48, -0.1, -2.42], "Si185": [2.39, -2.07, 1.67], "O157": [-3.01, 1.92, 0.59], "Zr278": [-2.93, 1.83, -1.36], "O109": [-1.5, -0.95, 4.17]}, "PBEsol's initial-state changes of the near atoms' lines, with no hole, eV": {"Si228 2p": -0.06, "Si181 2p": -0.14, "O152 1s": 0.05, "O235 1s": -0.02, "O194 1s": 0.0, "O112 1s": -0.03, "O159 1s": -0.1, "O267 1s": -0.04, "O280 1s": 0.11, "O145 1s": 0.05, "Si198 2p": -0.04, "O210 1s": 0.05, "O223 1s": 0.04, "Zr250 3d": -0.01, "Si185 2p": -0.01, "O157 1s": 0.0, "Zr278 3d": -0.04}}], "agreement_of_the_functionals_on_the_changes": {"margin": 0.1, "all methods": {"on_each_atom's_sign": {"agree": 4, "disagree": 0, "too_close_to_tell": 1}, "on_each_pair's_order": {"agree": 9, "disagree": 0, "too_close_to_tell": 1}}, "r²SCAN against HSE06": {"on_each_atom's_sign": {"agree": 4, "disagree": 0, "too_close_to_tell": 1}, "on_each_pair's_order": {"agree": 9, "disagree": 0, "too_close_to_tell": 1}, "mean_difference": -0.054, "mean_absolute_difference_as_percent_of_the_mean_size": 5.7, "mean_absolute_difference_in_changes_between_atoms_as_percent_of_their_mean_size": 2.7}, "PBEsol against HSE06": {"on_each_atom's_sign": {"agree": 3, "disagree": 0, "too_close_to_tell": 1}, "on_each_pair's_order": {"agree": 5, "disagree": 0, "too_close_to_tell": 1}, "mean_difference": -0.065, "mean_absolute_difference_as_percent_of_the_mean_size": 9.5, "mean_absolute_difference_in_changes_between_atoms_as_percent_of_their_mean_size": 10.7}}, "median minutes for one hole on 32 CPUs, with each functional starting from the last one's orbitals": {"PBEsol": 7.4, "r²SCAN": 8.5, "HSE06": 58.6}, "run_times": ["single points of the ground state in VASP, in PBEsol, then r²SCAN, then HSE06, 3 runs (288 to 289 atoms): 5,033 to 6,890 s each on 32 vCPUs (AMD EPYC, Intel Xeon).", "single points with a core hole in VASP, in PBEsol, then r²SCAN, then HSE06, 25 runs (288 to 289 atoms): 3,311 to 12,143 s each on 32 vCPUs (AMD EPYC, Intel Xeon).", "single points with a core hole and no empty bands in VASP, from PBEsol's ground state, in PBEsol, then r²SCAN, then HSE06 (289 atoms): 13,271 s on 32 vCPUs (AMD EPYC).", "single points with a core hole and no empty bands in VASP, from PBEsol's ground state, in PBEsol, then r²SCAN, 5 runs (288 to 289 atoms): 834 to 1,891 s each on 32 vCPUs (AMD EPYC, Intel Xeon)."]}